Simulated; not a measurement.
{"formula": "Al2TiO5", "space_group": "Cmcm", "property": "core-level binding energy in X-ray photoemission", "of": {"line": "Ti 2p3/2"}, "method": {"name": "HSE06 without the valence electrons' spin–orbit coupling, with a core electron taken out of one atom in a supercell of 80 atoms, and the valence electrons relaxed (ΔSCF)", "program": "dft", "known_error": "In our tests without moments, this calculation in HSE06 missed 25 measured lines of B to Ti by 0.45 eV on average, mostly on the low side."}, "notes": ["The hole leaves the supercell charged. The DFT code adds 0.57 eV for its periodic images, with the electrons' permittivity of 3.7 to 4.1 that it gives in r²SCAN.", "Counted from the valence band's top, an energy tells as much of that top as of the atom's charge, and a spectrum that is counted from the Fermi level would lie higher.", "The energies are the calculation's own, with no measured line to set their scale. In the supercell, the DFT code's search for a lower state of the electrons was off. Satellites, vibrations and surfaces are left out.", "The remaining notes are on the crystal's structure and ground state.", "In a wide-gap oxide of Ti, V, Nb, Ta, Mo or W, the gap in r²SCAN is typically 0 to 15% below the measured edge of absorption, by our tests."], "structure": {"cell": {"a": 3.592, "b": 9.347, "c": 9.671}, "sites": [["Al", "8f", 0, 0.1405, 0.0557], ["Ti", "4c", 0, 0.8159, 0.25], ["O", "4c", 0, 0.2359, 0.25], ["O", "8f", 0, 0.0445, 0.617], ["O", "8f", 0, 0.3125, 0.5665]], "relaxed_in": "r²SCAN", "starting_structure": "a calculated one from the Materials Project"}, "values": {"binding_energy_from_the_valence_band_top_eV": 455.45, "counted_from": "the valence band's top"}, "ground_state": {"method": "r²SCAN", "program": "dft", "energy_above_hull_meV_per_atom": 23, "magnetic_order": "none"}, "notes_on_the_results": {"notes": ["The same calculation in plain r²SCAN gives 458.29 eV. Part of that difference is the core's own, and alike in all of the element's crystals."]}, "run_times": {"this_property": ["HSE06 single point (16 atoms, 30 k-points): 11 s on 16 vCPUs (AMD EPYC).", "r²SCAN DFPT permittivity and Born charges with their ground state (16 atoms, 80 k-points, further k-points of its own for the field's response): 9 s on 16 vCPUs (AMD EPYC).", "pydefect, image-charge correction: 1 s on 4 vCPUs (Intel Xeon).", "HSE06 ΔSCF core-level binding energy from a ground state and a spin-polarised core-hole run (80 atoms, 6 k-points): 40 min on 16 vCPUs (AMD EPYC).", "r²SCAN single point (16 atoms, 30 k-points): 9 s on 4 vCPUs (AMD EPYC).", "r²SCAN ΔSCF core-level binding energy from a ground state and a spin-polarised core-hole run (80 atoms, 6 k-points): 77 s on 16 vCPUs (AMD EPYC).", "Together these used 11 vCPU-hours."]}}